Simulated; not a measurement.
{"formula": "K3PbNp3S8", "space_group": "R-3m", "property": "electric field gradients and quadrupole couplings", "method": {"name": "r²SCAN+rVV10", "program": "dft", "known_error": "In our tests on 74 crystals, none a known magnet or with a U, 83 quadrupole couplings lay typically 10% from the measured ones, but small ones can be far off, and in four salts with nearly degenerate d orbitals Fe's Mössbauer splittings were mostly 1.6 to 3 times too large."}, "notes": ["The gradients are for atoms at rest. Vzz is the tensor's principal value of largest size. A coupling is the size of eQVzz/h, for the isotope's tabulated quadrupole moment Q (Stone, IAEA, INDC(NDS)-0833, 2021). A site's number counts its element's sites in the structure's order.", "Spin–orbit coupling is left out, which can move the gradients at and beside Pb and Np. In our tests it moved some heavy elements' by next to nothing, and Bi's in Bi₂Se₃ by over half.", "We haven't compared a gradient at Pb with measurement, so the known error doesn't cover it.", "The gradients are those of the magnetic state, whose order, uneven filling of the orbitals or slight distortion can give a site a gradient or an asymmetry that the structure's symmetry forbids. Where it makes a site's atoms differ, the largest is given. An NQR line leaves out the hyperfine field of that order, which would split it.", "The remaining notes are on the crystal's structure and ground state.", "A partly filled 5f shell has several states in r²SCAN, and a calculation can end in one that is up to 0.1 eV per atom above the lowest, with another gap and another ranking of the magnetic orders.", "The ground state's moments on neptunium are the spins alone, without the orbital moments that spin–orbit coupling brings. The real moments on neptunium, and their order, may be quite different, or they may vanish.", "r²SCAN puts the filled 5f levels of neptunium too high and the empty ones too low, which can close a gap, and then makes its magnetic order unreliable.", "r²SCAN+rVV10 can give a metal moments that are too large, or that the real one lacks, and can choose the wrong order."], "caution": "Some of these results are doubtful; see the notes after them.", "structure": {"cell": {"a": 8.213, "c": 21.608}, "sites": [["K", "9d", 0.5, 0, 0.5], ["Pb", "3a", 0, 0, 0], ["Np", "9e", 0.5, 0, 0], ["S", "6c", 0, 0, 0.2644], ["S", "18h", 0.1555, 0.8445, 0.5988]], "relaxed_in": "r²SCAN+rVV10", "starting_structure": "a calculated one from the Alexandria database"}, "values": {"sites": {"K": {"Vzz_1e21_V_per_m2": -1.17, "asymmetry": 0.96, "Vzz_axis": "at 38° to its shortest bond (to S)", "isotope": "39K", "quadrupole_coupling_size_MHz": 1.71, "highest_NQR_line_MHz": 0.977}, "Pb": {"Vzz_1e21_V_per_m2": 0.08, "asymmetry": 0.0}, "Np": {"Vzz_1e21_V_per_m2": null}, "S1": {"Vzz_1e21_V_per_m2": -0.63, "asymmetry": 0.0, "isotope": "33S", "quadrupole_coupling_size_MHz": 1.05, "highest_NQR_line_MHz": 0.526}, "S2": {"Vzz_1e21_V_per_m2": 1.87, "asymmetry": 0.21, "isotope": "33S", "quadrupole_coupling_size_MHz": 3.13, "highest_NQR_line_MHz": 1.58}}}, "ground_state": {"method": "r²SCAN+rVV10", "program": "dft", "energy_above_hull_meV_per_atom": 38, "magnetic_order": "ferromagnetic", "kind_of_order_is_decided_in_this_method": false}, "notes_on_the_results": {"notes": ["In 10²¹ V/m², Vzz comes out as +16.2 (asymmetry 0.26) at Np. That isn't given as a value, since the f shell may be partly filled, and this calculation can't be relied on for which of its orbitals are filled.", "At Pb, S1 and S2, a coarser mesh of k-points may change the gradient by up to a quarter, or by 0.04 × 10²¹ V/m² where it is small.", "Where the asymmetry is near 1, Vzz's sign and axis say little.", "The remaining notes are on the crystal's structure and ground state.", "The magnetic order is undecided, since the lowest states are too close to rank with confidence.", "The gap depends on the order: in r²SCAN+rVV10 and on the same k-points, another state, with opposed spins and no net moment, has a gap of 0.38 eV."]}, "run_times": {"this_property": ["r²SCAN+rVV10 single point with electric field gradients, 2 runs (15 atoms, spin-polarised): 2.2 min (6×6×6 k-mesh) and 2.7 min (448 k-points) on 16 vCPUs (Intel Xeon)."]}}